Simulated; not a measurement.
{"formula": "Ba2Mn(OH)6", "space_group": "P2_1/c", "property": "altermagnetism and spin splitting", "method": {"name": "r²SCAN+U (U = 1.7 eV on Mn)", "program": "dft", "known_error": "Its classing of a given order agreed with a second analysis for all 137 antiferromagnets in our tests, and r²SCAN overstated the largest splitting by 40% in the one metal that we set against photoemission (Yang et al., arXiv:2405.12575)."}, "notes": ["These values belong to the calculated collinear order, which may well not be the real one, and another order would have others.", "A mean splitting is over a k-mesh with points where symmetry allows no splitting, which in our tests made it typically 5% too low, and can hide most of a small one.", "The remaining notes are on the crystal's structure and ground state.", "In our tests on oxides of divalent Mn or Ni, the gap in r²SCAN with a U was mostly too narrow, by up to 1.8 eV.", "r²SCAN+U can choose the wrong magnetic order, or give one to a crystal that really has none."], "caution": "Some of these results are doubtful; see the notes after them.", "values": {"is_altermagnet": true, "largest_spin_moment_within_a_sphere_μB": 4.22, "wave_type": "d", "mean_splitting_in_the_top_1_eV_of_filled_states_eV": 0.006, "mean_splitting_in_the_bottom_1_eV_of_empty_states_eV": 0.024, "largest_splitting_in_those_filled_states_eV": 0.026, "is_clearly_below_other_sorts_of_order": false, "best_other_order_less_best_altermagnet_meV_per_magnetic_atom": 0.3}, "structure": {"cell": {"a": 6.031, "b": 6.395, "c": 10.409, "beta": 124.83}, "sites": [["Ba", "4e", 0.27, 0.0619, 0.7467], ["Mn", "2a", 0, 0, 0], ["O", "4e", 0.1671, 0.0198, 0.2493], ["O", "4e", 0.2226, 0.7205, 0.0379], ["O", "4e", 0.3598, 0.2138, 0.0458], ["H", "4e", 0.3175, 0.5733, 0.8154], ["H", "4e", 0.3157, 0.7109, -0.0127], ["H", "4e", 0.284, 0.174, 0.4697]], "relaxed_in": "r²SCAN+U (U = 1.7 eV on Mn)", "starting_structure": "a measured one from the Crystallography Open Database"}, "ground_state": {"method": "r²SCAN+U", "program": "dft", "energy_above_hull_meV_per_atom": 0, "magnetic_order": "antiferromagnetic"}, "notes_on_the_results": {"notes": ["In the calculated order, spins are parallel out to 6.03 Å, and opposed in all of the Mn–Mn pairs at 6.11 Å and in all at 6.15 Å. The real crystal's pattern can be another.", "It is an altermagnet, of d-wave type. No translation or inversion takes one spin's atoms to the other's, but a twofold screw rotation does. So the two spins' bands are split, with a sign that changes across two surfaces through Γ. Of the orders that were searched, the best that isn't an altermagnet lies within 0.5 meV per Mn of it, which is too close to rank. That compares the best order of each sort on the structure and k-points of the search's rougher runs, and so leaves out what each gains by relaxing. An order that alternates from cell to cell is no altermagnet. For each of the 7 distinct ways to double the cell, the one that is most like this order was also run, with no atom moved from this order's own relaxed structure. The lowest of those, which alternates across the (110) planes, lies within 0.5 meV per Mn of it, which is too close to rank. The energy that is given for the best other order counts the lowest of the doubled cells too.", "The splittings leave out spin–orbit coupling, and are between each band and the same band of the other spin at its k-point. The largest splitting found in the top 1 eV of the filled states is 0.026 eV, between −0.73 and −0.70 eV from the valence top, at a point near k = (0.25, 0.2, 0). Bands are paired in order of energy, which understates a splitting where they cross. Here k is in the reciprocal axes of the conventional cell."]}, "run_times": {"this_property": ["r²SCAN+U single point, 8 runs (spin-polarised): from 16 s to 35 s (both of those: 60 atoms, 32 k-points) on 16 vCPUs (AMD EPYC), summing to 3.6 min."]}}